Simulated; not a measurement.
{"formula": "C2H3N", "space_group": "Cmc2_1", "property": "orbital make-up of the electronic states", "method": {"name": "r²SCAN+rVV10, with Löwdin's projections of the states", "program": "our DFT code", "known_error": "In our tests on 61 crystals, our DFT code and VASP agreed within 0.05 eV on a centre and 1 point on a share nine times in ten, but another choice of orbitals often changes a share by 10 to 60% of itself, and typically moves a centre by 0.1 eV, or by 0.3 for an early metal's d and 0.7 for a metal's p."}, "notes": ["Our DFT code projects the states on free atoms' orbitals, made orthogonal by Löwdin's method, and our own script averages over energy, so counts and shares are approximate.", "A shell's centre is the mean energy of the middle 80% of its filled states, over all its element's atoms, and its marks are the means around their 10% and 90% points. Its count includes its share of the bonds, so a formally empty shell has one too.", "What a shell has below the lowest energy that is counted, as in the 2s bands of N, O and F, is left out, so its count can be short.", "Energies are from the valence-band top, and states are counted down to −12 eV. A shell may have gaps between its marks, so its centre is a mean and needn't be a level. Weight in a distant band can pull a mark far out, and the centre too.", "The shares of the highest filled and the lowest empty state are means over any states that are degenerate with them. Those within 0.3 eV can differ, since a flatter band nearby can outweigh that state.", "The rest of the states lies in shells that aren't named, such as most elements' outer s, or in no orbital, as between the atoms.", "The remaining notes are on the crystal's structure and ground state.", "In a crystal of molecules, the gap in r²SCAN+rVV10 was typically 35 to 45% narrower than by G₀W₀ in our tests."], "caution": "The crystal's structure or ground state is in some doubt; see the notes after the results.", "values": {"filled_shells": {"C 2p": {"electrons_per_atom": 2.8, "centre_eV": -3.03, "lower_mark_eV": -5.1, "upper_mark_eV": -0.4}, "H 1s": {"electrons_per_atom": 0.6, "centre_eV": -3.42, "lower_mark_eV": -5.7, "upper_mark_eV": -0.5}, "N 2p": {"electrons_per_atom": 3.6, "centre_eV": -0.97, "lower_mark_eV": -2.5, "upper_mark_eV": -0.2}}, "shares_within_0.3_eV_of_the_valence_band_top_percent": {"N 2p": 50, "C 2p": 39, "H 1s": 10, "the rest": 1}, "shares_within_0.3_eV_of_the_conduction_band_bottom_percent": {"C 2p": 44, "N 2p": 34, "H 1s": 13, "the rest": 8}, "shares_of_the_highest_filled_state_percent": {"N 2p": 48, "C 2p": 40, "H 1s": 12}, "shares_of_the_lowest_empty_state_percent": {"C 2p": 47, "N 2p": 36, "H 1s": 10, "the rest": 7}}, "structure": {"cell": {"a": 5.805, "b": 5.113, "c": 7.587}, "sites": [["C", "4a", 0, 0.0627, 0], ["C", "4a", 0, 0.2761, 0.1241], ["H", "4a", 0, 0.1232, 0.5709], ["H", "8b", 0.1531, 0.0746, 0.9168], ["N", "4a", 0, 0.4468, 0.2239]], "relaxed_in": "r²SCAN+rVV10", "starting_structure": "a measured one from the Crystallography Open Database"}, "ground_state": {"method": "r²SCAN+rVV10", "program": "our DFT code", "energy_above_hull_meV_per_atom": 229, "magnetic_order": "none"}, "notes_on_the_results": {"notes": ["The remaining notes are on the crystal's structure and ground state.", "Its volume ends 13% smaller and its cell's a ends 6% shorter than in the measured structure from which it began. The calculation leaves out thermal and zero-point expansion.", "Another structure of this formula, in space group P2_12_12_1, made of separate C₄H₆N₂ molecules, lies 87 meV per atom below the crystal."]}, "run_times": {"this_property": ["Our DFT code, r²SCAN+rVV10 single point with density of states (12 atoms, 196 k-points, 1,800-point k-mesh for the density of states): 11 s on 16 vCPUs (AMD EPYC)."]}}